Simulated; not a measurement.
{"step": "SiH3* → SiH2* + H*", "face": "Ru(0001)", "about": "Part of a network of reactions for the thermal atomic layer deposition of Ru on itself. The slab was cut from the crystal at rev-vdW-DF2's lattice (a = 2.711, c = 4.276 Å), and is 6.4 Å thick, with its lowest 50% of atoms held. In rev-vdW-DF2's tests of this slab with Cl, CO and an adatom, a finer k-mesh than the energies' moved an energy of adsorption by up to 0.01 eV (0.5%), a wider cell (where the site was the same) by 0.01 eV (0.6%), and more held layers by 0.07 eV (3.3%), where the percentages are of those energies' mean size.", "method": "Plane-wave PAW DFT in our DFT code. rev-vdW-DF2 made the structures and vibrations, from starts that learned potentials proposed, and r²SCAN+rVV10, optB88-vdW and RPBE are single points on those structures. optB88-vdW is close kin to rev-vdW-DF2, so their agreement shows little, and RPBE has no dispersion, so it binds large fragments too weakly. A star marks what is adsorbed. Each fragment is alone in its cell on a clean face, where a film that grows is crowded and rough. Energies are electronic, with no zero-point energy unless they say so. The slab is Ru64, with its lowest 32 atoms held, in a cell of 1.02 nm² by 22.5 Å, with a dipole correction. Its k-mesh is 2×2 shifted for structures and 3×3 shifted for energies, which are extrapolated from a Gaussian smearing of 0.2 eV. Each energy had a search for lower electronic states. rev-vdW-DF2's also tested for a magnet, and the other methods have spin only where it found one. Wavenumbers are with the slab held still, so by the reduced mass the stretch of a bond to one of its atoms is too low, by up to about half where that atom is much the lighter. Reactants and products are each at their lowest found, and apart, from runs that aren't among those timed here. Atoms count as bonded within 1.22 times the sum of their covalent radii plus 0.1 Å, and hollows of different stacking aren't told apart.", "search": "The learned potential PET-MAD began 18 scans and 40 guesses with the bonds half made, and refined the lowest, which it also tried at 24 other places. Another learned potential climbed from 32 copies of the lowest tops. DFT tried 2 of the lowest paths, and a lower one may exist. Moves between sites and conformers are taken to be faster than the step. One calculator jumped between all these structures, which is the likely cause of any warning on its trajectory's energy.", "known_errors": ["Against 15 barriers of small molecules on Ru, Rh, Ir and NiAl, derived from measurements (three are those of functionals that match molecular beams, one of them RPBE), the mean absolute error was 0.41 eV (46% of the mean size) in rev-vdW-DF2, 0.50 (55%) in r²SCAN+rVV10, 0.35 (39%) in optB88-vdW and 0.16 (18%) in RPBE. On average rev-vdW-DF2 put the 7 from the gas 0.56 eV (77%) too low, the 5 splittings on the surface 0.29 eV (31%) too low and the 3 recombinations 0.28 eV (22%) too high. In rev-vdW-DF2, 29 differences between them of over 0.2 eV (0.87 on average) were 58% off, and 86% had the right sign. So rev-vdW-DF2 missed our pass mark (0.2 eV and 25%, with differences under 50% off and 85% right in sign). RPBE met it. Trends between faces are barely tested. No measured case had a halogen, a precursor or a large ligand, or was on Mo or a silicide.", "A random 162 steps were searched again on PET-MAD alone, about three times as hard and from another seed. In rev-vdW-DF2 its top was over 0.1 eV lower (about 14% of a typical barrier) in 24, and that much higher in 11. Only 10 of the lower ones were converged saddles that lead to the products, and those were at most 0.5 eV lower.", "As a test of the program alone, VASP made r²SCAN+rVV10 single points on the same structures for 1099 steps of smaller fragments without spin. Its barriers differed from our DFT code's by a mean 0.004 eV (0.6% of their mean size), and by at most 0.03."], "outcome": "The top is a saddle that was converged on DFT's forces, with a negative curvature along its mode. DFT relaxations from its two sides gave the structures before and after it. Those could stop at 0.05 eV/Å, so either may be a shelf and no true minimum. The Si–H distance is already 1.95 Å in the minimum before this saddle, which is past what counts as a bond. DFT also followed that first stretch, and its top lies 0.01 eV lower in rev-vdW-DF2, though that is no converged saddle.", "top_above_the_reactants_eV": {"rev-vdW-DF2": 0.01, "r²SCAN+rVV10": 0.01, "optB88-vdW": 0.01, "RPBE": 0.02, "range": "0.01 eV, of values near zero (0.00 eV without RPBE)"}, "reaction_energy_eV": {"rev-vdW-DF2": -0.15, "r²SCAN+rVV10": -0.13, "optB88-vdW": -0.13, "RPBE": -0.11, "range": "0.04 eV, 31% of their mean size (0.02 eV without RPBE)", "signs": "agree"}, "rates": {"about": "By transition-state theory, at kT/h over the highest in free energy of the top and the two sides, with no tunnelling, diffusion or count of equivalent paths. Where two fragments meet, a constant is per site, and is to be multiplied by both coverages. The adsorbate's atoms vibrate harmonically on a rigid slab, with imaginary modes and those under 50 cm⁻¹ raised to that, which understates the entropy of what is loosely bound.", "°C": [200, 300, 400], "forward": "In every method its free energy only falls, so it's at the theory's ceiling of kT/h, about 1e13 per s.", "backward": {"rev-vdW-DF2_zero_point_change_to_the_top_eV": -0.03, "rev-vdW-DF2_prefactor_over_the_top_at_300_°C_per_s": "1.5e+13", "log10_rate_constant_per_s": {"rev-vdW-DF2": [11.5, 11.9, 12.2], "r²SCAN+rVV10": [11.7, 12.0, 12.3], "optB88-vdW": [11.6, 12.0, 12.3], "RPBE": [11.8, 12.2, 12.4], "range": [0.3, 0.3, 0.2], "range_without_RPBE": [0.2, 0.1, 0.1]}}}, "in_rev-vdW-DF2": {"apart": {"SiH3*": "Si to 3 Ru; H to 1 Ru (×2)", "H*": "H to 3 Ru", "SiH2*": "Si to 3 Ru; H to 1 Ru"}, "along_the_path": {"before": {"eV_against_the_top_on_the_structures_mesh": -0.01, "parting_Si1–H4_Å": 1.95, "bonded": "Si to 3 Ru; H to 1 Ru (×2)"}, "top": {"eV_against_the_top_on_the_structures_mesh": 0.0, "parting_Si1–H4_Å": 2.24, "bonded": "Si to 3 Ru; H to 1 Ru (×2)"}, "after": {"eV_against_the_top_on_the_structures_mesh": -0.15, "parting_Si1–H4_Å": 3.19, "bonded": "Si to 3 Ru; H to 1 Ru; H to 3 Ru"}}, "at_the_top": {"bonds_to_the_slab_Å": {"Si1–Ru(s)": [2.36, 2.36, 2.38], "H2–Ru(s)": [1.68], "H4–Ru(s)": [1.65]}, "own_bonds_Å": {"Si1–H2": 1.88, "Si1–H3": 1.49}, "bader_charge_e": 0.27, "bader_charges_e": {"Si1": 1.34, "H2": -0.28, "H3": -0.62, "H4": -0.17}, "work_function_eV": {"clean": 5.3, "with_it": 5.07}, "d_band_centre_of_the_bonded_atoms_when_clean_eV": -1.46, "largest_move_of_a_slab_atom_Å": 0.14, "wavenumbers_cm-1": "264i 202 223 245 364 369 476 564 682 1743 1825 2137", "structure_Å": "Si1 0.00 0.00 1.76; H2 -1.68 -0.85 1.74; H3 -0.01 0.05 3.26; H4 -0.16 2.23 1.64; Ru(s) -1.47 -0.81 0.08; Ru(s) -0.05 1.67 0.09; Ru(s) 1.39 -0.82 0.04"}}, "run_times": ["a search for a fragment's poses with the learned potential PET-MAD (68 atoms): 102 s on 16 vCPUs (AMD EPYC).", "a search for a step's saddles with the learned potential PET-MAD (68 atoms): 308 s on 16 vCPUs (AMD EPYC).", "rev-vdW-DF2 search for a saddle and its ends in our DFT code, with the learned potential PET-MAD choosing the steps, 2 runs (68 atoms): 201 to 285 s each on 16 vCPUs (AMD EPYC).", "rev-vdW-DF2 relaxation of a slab in our DFT code (64 atoms): 29 s on 16 vCPUs (AMD EPYC).", "rev-vdW-DF2 single point on a slab in our DFT code, with a search for lower electronic states, 3 runs (64 to 68 atoms): 16 to 310 s each on 16 vCPUs (AMD EPYC).", "r²SCAN+rVV10 single point on a slab in our DFT code, with a search for lower electronic states, 2 runs (64 to 68 atoms): 116 to 130 s each on 16 vCPUs (AMD EPYC).", "optB88-vdW single point on a slab in our DFT code, with a search for lower electronic states, 2 runs (64 to 68 atoms): 32 to 41 s each on 16 vCPUs (AMD EPYC).", "RPBE single point on a slab in our DFT code, with a search for lower electronic states, 2 runs (64 to 68 atoms): 24 to 29 s each on 16 vCPUs (AMD EPYC).", "searches for saddles and their ends with a learned potential, and not DFT (68 atoms): 16 s on one shared H100.", "rev-vdW-DF2 force constants of an adsorbate by finite differences in our DFT code (68 atoms): 258 s on 16 vCPUs (AMD EPYC)."]}